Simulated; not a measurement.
{"formula": "PrLuSe3", "space_group": "Cmcm", "property": "the band gap in the modified Becke–Johnson potential, a semilocal stand-in for a hybrid", "method": {"name": "the mBJ potential, starting from the crystal as relaxed in r²SCAN+rVV10", "program": "VASP 6.6.1", "run_in": "mBJ", "in_general": "Tran and Blaha's potential (2009) is made for gaps. It is self-consistent on the ground state's structure and magnetic order, without spin–orbit coupling. In our tests against measured gaps, it erred by 0.2 eV without bias for 29 common s–p semiconductors, where r²SCAN was 0.55 too low. mBJ averaged 0.7 too low for wide-gap insulators, 0.4 for empty d shells and 1.3 for copper(I). Open d shells can be far off. VASP gives the potential and its levels, and our own scripts find the band edges.", "caveats": ["The authors of mBJ fitted its two parameters to the measured band gaps of 23 solids, and this crystal may have been among them.", "Our PAW files hold the 4f electrons of Pr in the core, as those of a trivalent ion, so its 4f moments and levels are left out unless a method treats that shell by name."]}, "structure": {"cell": {"a": 4.02, "b": 13.026, "c": 9.926}, "sites": [["Pr", "4c", 0, 0.2522, 0.25], ["Lu", "4a", 0, 0, 0], ["Se", "4c", 0, 0.9163, 0.25], ["Se", "8f", 0, 0.3573, 0.5613]], "relaxed_in": "r²SCAN+rVV10", "starting_structure": "a measured one from the Crystallography Open Database"}, "values": {"band_gap_in_mBJ_in_eV": 1.02, "excess_of_the_least_direct_gap_over_the_band_gap_in_mBJ_in_eV": 0.46}, "notes_on_the_results": {"notes": ["Band gap in mBJ, by VASP, on the structure that r²SCAN+rVV10 gave: 1.02 eV, indirect, from Γ to the zone-boundary point k = (0, 1, 0). The least direct gap is 1.48 eV, at a point near k = (0, 0.67, 0). Here k is in the reciprocal axes of the conventional cell.", "The potential's strength c, which follows from the cell's mean of |∇ρ|/ρ, is 1.24. Becke and Johnson's own potential has c = 1.", "Band gap in r²SCAN+rVV10 itself, by our DFT code in the ground state: 0.69 eV, indirect, from Γ to the zone-boundary point k = (0, 1, 0)."]}, "run_times": {"this_calculation": ["VASP, mBJ ground state and band-edge search (10 atoms, 80 k-points): 2.6 min on 16 vCPUs (Intel Xeon)."]}}